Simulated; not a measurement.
{"formula": "Mg2Rh", "space_group": "Pnma", "property": "Bader charges", "method": {"name": "r²SCAN, with Bader's analysis of the density", "program": "our DFT code", "known_error": "In our tests on over 100 crystals, our DFT code's and VASP's mean charges of an element differed by 0.01 e in the median, and by about 0.3 e at most, in perchlorates, where our DFT code's match a calculation with all the electrons."}, "notes": ["A Bader charge is not an oxidation state: in a salt it's usually smaller, and in an alloy it also counts how the atoms share the space.", "Our own script averages the atoms' charges, and gives any maximum of the density on a bond between two like atoms of a non-metal or metalloid to those atoms.", "Electrons between the atoms, as in an electride, count as an atom's unless the density has a maximum there."], "caution": "The crystal's structure or ground state is in some doubt; see the notes after the results.", "values": {"mean_charges_e": {"Mg": 1.51, "Rh": -3.02}, "mean_basin_volumes_Å3": {"Mg": 6.2, "Rh": 37.0}}, "structure": {"cell": {"a": 5.542, "b": 4.315, "c": 8.255}, "sites": [["Mg", "4c", 0.0686, 0.25, 0.2108], ["Mg", "4c", 0.1672, 0.25, 0.5602], ["Rh", "4c", 0.1706, 0.25, 0.8856]], "relaxed_in": "r²SCAN", "starting_structure": "a calculated one from the Open Quantum Materials Database"}, "ground_state": {"method": "r²SCAN", "program": "our DFT code", "energy_above_hull_meV_per_atom": 27, "magnetic_order": "none"}, "notes_on_the_results": {"notes": ["The remaining notes are on the crystal's structure and ground state.", "The crystal lies 27 meV per atom above another structure of this formula, one from the Materials Project in space group I4/mmm."]}, "run_times": {"this_property": ["Our DFT code, r²SCAN single point with Bader charges (12 atoms, 480 k-points): 7 s on 16 vCPUs (AMD EPYC)."]}}